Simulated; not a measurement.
{"formula": "La5AuGa2", "space_group": "I4/mcm", "property": "Mössbauer parameters", "of": {"nucleus": "197Au"}, "method": {"name": "r²SCAN", "program": "dft", "known_error": "Those of linear gold(I) were 11 to 38% too small, and those of square-planar gold(III) up to 1.9 mm/s off, most of all where the measured one is near zero. These runs use the DFT code's usual PAW data, as the ground state did."}, "notes": ["The hyperfine field rests on the calculated magnetic order, leaves out its orbital and dipolar parts, which can be as large, and isn't given as a value. It has hardly been tested at this nucleus, and may be several times off.", "Spin–orbit coupling is left out, which can move the gradients at and beside Au. In our tests it moved some heavy elements' by next to nothing, and Bi's in Bi₂Se₃ by over half.", "The gradients are those of the magnetic state, whose order, uneven filling of the orbitals or slight distortion can give a site a gradient or an asymmetry that the structure's symmetry forbids.", "The line was fitted to shifts from −1.47 to +2.45 mm/s, so one outside that range may be further off."], "caution": "The crystal's structure or ground state is in some doubt; see the notes after the results.", "structure": {"cell": {"a": 7.869, "c": 15.448}, "sites": [["La", "4c", 0, 0, 0], ["La", "16l", 0.1752, 0.6752, 0.149], ["Au", "4a", 0, 0, 0.25], ["Ga", "8h", 0.3856, 0.8856, 0]], "relaxed_in": "r²SCAN", "starting_structure": "a calculated one from the Alexandria database"}, "values": {"sites": {"Au": {"isomer_shift_mm_per_s": null, "quadrupole_splitting_mm_per_s": -0.87, "Vzz_1e21_V_per_m2": -8.23, "asymmetry": 0, "Vzz_axis": "along c", "contact_hyperfine_field_T": null}}}, "ground_state": {"method": "r²SCAN", "program": "dft", "energy_above_hull_meV_per_atom": 40, "magnetic_order": "ferromagnetic", "kind_of_order_is_decided_in_this_method": false}, "notes_on_the_results": {"notes": ["The parameters are for atoms at rest. Velocities are for the γ ray of 77.3 keV. The splitting has the sign of eQVzz, for the ground level's tabulated quadrupole moment Q of +547 mb (Stone, IAEA, INDC(NDS)-0833, 2021).", "At Au the isomer shift comes out as +6.14 mm/s.", "At Au the calculation gives a contact hyperfine field of +7.4 T, counted as positive along the crystal's net spin moment.", "By Löwdin's projections in the DFT code, Au's d orbitals hold 9.55 electrons, and dxy + dx²−y² − (dxz + dyz)/2 − dz² is −0.02, with z along the axis of Vzz. These counts move charge from anions to cations, so they compare only between sites with like neighbours, and to about 0.03 electron. A positive imbalance makes Vzz more positive, but uneven p orbitals, which aren't counted, often outweigh it.", "The isomer shift is against a source in Pt, from the density at the nucleus by a straight line that is fitted to the measured shifts of 12 sites. It misses those by nearly a fifth of their range, so the shift isn't given as a value.", "The remaining notes are on the crystal's structure and ground state.", "The magnetic order is undecided, since a rougher run with opposed spins, which are slight within the atomic spheres, ended near or below parallel spins and wasn't followed up. DFT often gives a metal weak moments that the real one lacks, so this one's may not be real."]}, "run_times": {"this_property": ["r²SCAN single point with electric field gradients (16 atoms, 432 k-points, spin-polarised): 9.9 min on 16 vCPUs (Intel Xeon).", "r²SCAN single point with electric field gradients on a coarser k-mesh as a check (16 atoms, 200 k-points, spin-polarised): 7.4 min on 4 vCPUs (Intel Xeon).", "r²SCAN single point (16 atoms, 200 k-points, spin-polarised): 46 s on 16 vCPUs (AMD EPYC).", "Together these used 3.3 vCPU-hours."]}}